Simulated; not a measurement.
{"formula": "RbAtF", "space_group": "I4/mmm", "property": "electric field gradients and quadrupole couplings", "method": {"name": "r²SCAN+rVV10", "program": "dft", "known_error": "In our tests on 74 crystals, 83 quadrupole couplings of various elements lay typically 10% from the measured ones, and within 25% four times in five, though small ones can be far off."}, "notes": ["The gradients are for atoms at rest. Vzz is the tensor's principal value of largest size. A coupling is the size of eQVzz/h, for the isotope's tabulated quadrupole moment Q (Stone, IAEA, INDC(NDS)-0833, 2021).", "Spin–orbit coupling is left out, which can move the gradients at and beside At. In our tests it moved some heavy elements' by next to nothing, and Bi's in Bi₂Se₃ by over half.", "We haven't compared a gradient at At with measurement, so the known error doesn't cover it.", "The remaining notes are on the crystal's structure and ground state.", "Nearly all the compounds of At from which the hull is built are copies of like elements' compounds, so a missing competing phase is likelier than usual.", "Spin–orbit coupling, left out unless a result names it, is strong in At. In our r²SCAN tests it raised four astatides' formation energies by 0.2 eV per At atom, lowered KAtF₄'s by as much, and narrowed the astatides' gaps by up to 0.9 eV.", "The ground state's two gaps alone don't show whether spin–orbit coupling has inverted the bands.", "With spin–orbit coupling a gap in r²SCAN+rVV10 is usually too narrow, unless the bands are inverted, so it needn't be nearer the real one than the gap without."], "caution": "The crystal's structure or ground state is in some doubt; see the notes after the results.", "values": {"sites": {"Rb": {"Vzz_1e21_V_per_m2": -0.98, "asymmetry": 0.0, "Vzz_axis": "along c (towards a neighbouring F)", "isotope": "87Rb", "quadrupole_coupling_size_MHz": 3.16, "highest_NQR_line_MHz": 1.58}, "At": {"Vzz_1e21_V_per_m2": 278, "asymmetry": 0.0}, "F": {"Vzz_1e21_V_per_m2": 3.25, "asymmetry": 0.0}}}, "structure": {"cell": {"a": 4.174, "c": 21.387}, "sites": [["Rb", "4e", 0, 0, 0.1814], ["At", "4e", 0, 0, 0.4318], ["F", "4e", 0, 0, 0.3078]], "relaxed_in": "r²SCAN+rVV10", "starting_structure": "a guess, made by putting other elements into another crystal's structure, with its cell estimated from like compounds, by learned potentials and a fit to DFT's volumes"}, "ground_state": {"method": "r²SCAN+rVV10", "program": "dft", "energy_above_hull_meV_per_atom": 52, "magnetic_order": "none"}, "notes_on_the_results": {"notes": ["The remaining notes are on the crystal's structure and ground state.", "At its size, the gap in r²SCAN+rVV10 is typically 20 to 40% too narrow, by our tests, and can be under half the real one."]}, "run_times": {"this_property": ["r²SCAN+rVV10 single point with electric field gradients (6 atoms, 243 k-points): 23 s on 4 vCPUs (Intel Xeon)."]}}